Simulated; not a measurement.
{"formula": "SmCuSn", "space_group": "P6_3mc", "property": "electron–phonon coupling and superconductivity", "method": {"name": "Harmonic phonons and their coupling to the electrons by linear response in r²SCAN, without spin–orbit coupling, and then the isotropic Eliashberg equations, with an assumed μ* of 0.13, the conventional value (arXiv:cond-mat/9604124), which we take at the phonons' root mean square energy", "program": "our DFT code", "known_error": "In our tests on 39 superconductors it gave 0.3 to 5.5 times the measured transition temperature, and typically 1.3 times, on 20 its λ was typically 1.5 times the value inferred from experiment, and a few metals that hardly superconduct, or don't, got transitions of up to 12 K, but no crystal in those tests has 4f moments."}, "notes": ["The mesh of phonons stands for a supercell 14 Å wide. The electrons' smearing of 0.4 eV, with which the phonons were calculated, can hide a weak charge-density wave. For the sums over the Fermi surface, the phonons and their coupling were interpolated onto a much denser mesh.", "With an eighth of the points on the mesh for the Fermi surface, λ comes out within 1%. The full mesh's density of states is within 3% of the converged one. The phonons' own mesh wasn't refined. At q = (0.5, 0, 0) and q = (0.5, 0, 0.5) in the reciprocal axes of the cell that is given, where a distortion would double the primitive cell, the phonons are merely interpolated, so an instability there could be missed.", "The 4f moments of Sm, which would break the pairs and could remove any transition, are left out.", "A transition temperature of zero means that none was found down to 0.1 K.", "The remaining notes are on the crystal's structure and ground state.", "Sm is calculated as trivalent, with its 4f electrons held in the core, so their moment and levels are left out. Its PAW file is pslibrary's, regenerated with an added f projector that was set by agreement with VASP.", "The ground state's values with spin–orbit coupling are our DFT code's without it, plus the changes that VASP finds in r²SCAN, since our DFT code can't add it with our PAW files that hold 4f electrons in the core."], "structure": {"cell": {"a": 4.553, "c": 7.491}, "sites": [["Sm", "2a", 0, 0, 0], ["Cu", "2b", "1/3", "2/3", 0.1835], ["Sn", "2b", "1/3", "2/3", 0.7686]], "relaxed_in": "r²SCAN", "starting_structure": "a calculated one from the Materials Project"}, "values": {"electron_phonon_coupling_lambda": 0.09, "lambda_by_the_element_that_moves": {"Sm": 0.03, "Cu": 0.03, "Sn": 0.03}, "three_lowest_branches_share_of_lambda_percent": 21, "most_strongly_coupled_share_of_the_zone_that_gives_half_of_lambda_percent": 18, "superconducting_temperature_without_4f_moments_K": 0.0, "superconducting_temperature_at_other_mu_star_without_4f_moments_K": {"0.10": 0, "0.16": 0}, "superconducting_temperature_anisotropic_without_4f_moments_K": 0.0, "sommerfeld_coefficient_with_phonon_enhancement_mJ_per_K2_per_mol_of_formula_units": 0.99, "states_of_both_spins_at_fermi_level_per_eV_per_atom": 0.13, "plasma_energy_eV": 1.8, "root_mean_square_fermi_speed_1e6_m_per_s": 0.47, "coupling_weighted_logarithmic_mean_phonon_energy_meV": 13, "coupling_weighted_root_mean_square_phonon_energy_meV": 14, "lambda_times_mean_square_phonon_energy_meV2": 18, "phonon_energy_below_which_half_of_lambda_lies_meV": 13, "highest_phonon_energy_meV": 23}, "ground_state": {"method": "r²SCAN", "program": "our DFT code", "energy_above_hull_meV_per_atom": 12, "magnetic_order_without_4f_moments": "none"}, "notes_on_the_results": {"notes": ["The remaining notes are on the crystal's structure and ground state.", "The crystal lies 12 meV per atom above another structure of this formula, one built by analogy with a form of SmAuSn, in space group F-43m."]}, "run_times": {"this_property": ["Our DFT code, r²SCAN single point, 2 runs (6 atoms): 9 s (75 k-points) and 31 s (847 k-points) on 4 vCPUs (Intel Xeon).", "Our DFT code, r²SCAN relaxation (6 atoms, 320 k-points, 2 steps): 20 s on 4 vCPUs (Intel Xeon).", "Our DFT code, r²SCAN DFPT electron–phonon coupling with its ground state, Boltzmann resistivity and Eliashberg equations (6 atoms, 144 k-points, 18-point q-mesh, 3,888-point fine k- and q-mesh): 46 min on 16 vCPUs (Intel Xeon).", "Together these used 12 vCPU-hours."]}}